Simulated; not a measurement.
{"material": "amorphous SiO₂/largely crystalline HfO₂ with an oxide layer of Sm", "family": "dipole layers between amorphous silica and largely crystalline hafnia", "design": {"dopant": "Sm", "codopant": null, "share": 50}, "added_cations_1e14_per_cm2": {"Sm": 7.26}, "method": "Learned potentials made this structure. NEP89 quenched the two films, and PET-MAD relaxed them, and then, with every mass set to 25 u, melted the middle of the stack at 5000 K, held it at 3200 K for 4.5 ps, cooled it to 1400 K in 9 ps and then to 100 K, and relaxed it. r²SCAN in our DFT code at 500 eV (PAW, Γ point, dipole correction) then relaxed it for up to 12 steps, towards 0.12 eV/Å. Atoms tagged 0 stayed where the potentials put them, and those tagged 2 moved as one body. The undoped stacks' and crystalline oxides' values were calculated beforehand in our DFT code, with the same PAW files. A threshold shift is the vacuum step of a blank, which is the same stack with a layer of HfO₂, less this stack's. The learned potential is poor for open 4f shells, so it melted Y in place of Sm, and only the DFT relaxation tells the two apart. There Sm is trivalent, with its 4f electrons held in the core, so their levels are left out of the gap.", "check_against_measurements": "This method missed its check: for six elements, differences between mean shifts were 0.32 V off, where 0.25 was allowed and predicting no change gives 0.44. That supports a large change's direction, and not its size. The other quantities are unchecked. No measured shift was compared for Sm.", "limits": "There is no silicon channel, gate metal or fixed charge, and the layer was put at the interface by hand. The potentials have no explicit long-range electrostatics. PET-MAD's energies favour large dipoles more than r²SCAN's do, so it probably exaggerates differences between layers. The slab's free faces can set its gap. The melt's height is fixed by an assumed volume for each oxide, which the added thickness mostly repeats.", "note": "This is one small glass. Its step scatters from glass to glass by 0.6 to 1.2 V, depending on the layer, so only the mean of many is a prediction. A state's shares are as our DFT code divides it among the atoms, and another division would give other shares.", "caution": "Some of these results are doubtful; see the notes after them.", "zero_of_the_shifts": "The blank only adds HfO₂ to HfO₂, which should shift nothing, yet its vacuum step lies 0.26 ± 0.05 V from that of the stack with no layer, for an unknown cause. So the zero of these shifts is unsure by about that much, and those from the blank were mostly more negative than the measured ones.", "threshold_shift_of_all_cells_V": {"mean": -0.612, "standard_error": 0.08, "cells": 127, "mean_from_the_stack_with_no_layer": -0.344}, "r2SCAN": {"vacuum_step_hafnia_less_silica_eV": -1.115, "slab_gap_eV": 4.497, "highest_filled_state_shares": {"Si": 0.0, "O": 0.95, "Hf": 0.05, "Sm": 0.0}, "lowest_empty_state_shares": {"Si": 0.02, "O": 0.58, "Hf": 0.12, "Sm": 0.28}, "threshold_shift_V": -0.737, "largest_force_left_eV_per_angstrom": 0.115, "dopants": {"Sm": {"effective_coordination_number": 5.61, "oxygen_bond_angstrom": 2.328, "share_of_its_oxygens_on_Si": 0.31, "share_of_its_oxygens_on_Hf": 0.69}}, "Si_O_Si_bridges": 43, "oxygens_on_one_Si": 10, "O_O_bonds": 0}, "structure_from_the_learned_potentials": {"cell_angstrom": [10.5, 10.5, 29.0], "elements": "Si Si Si O O O O O Si O O O O O O O O O Si O Si O O O Si O O O O O Si O Si O O Si Si O Si Si Si O O O Si O O O Si O O Si O Si Si O O O O O O O O Si O O O Si Si O Si Si Hf O O Hf Hf O Hf O O O O O O Hf O Hf O Hf Hf O O Hf Hf O O O O Hf O O Hf O O O O Hf Hf Hf O Hf O O O O O Hf O O O O O Hf O Hf Hf O Hf O O O Hf O Hf O O O O O Hf O O O Sm Sm Sm O O Sm Sm O O O O Sm Sm O O O O Sm O O", "tags": "10100011001001011011010010101011010110001111011001101101000110010101100012212221222112122222121212221112112111221111212111212122111122222121112111111111111111111111", "positions_angstrom": [[5.352, 7.716, 11.322], [5.356, 6.507, 5.775], [5.458, 1.753, 9.117], [4.18, 5.397, 5.614], [1.628, 4.806, 5.542], [1.114, 8.47, 7.709], [4.812, 2.819, 10.101], [5.525, 4.192, 12.238], [8.049, 5.33, 5.986], [6.78, 2.412, 8.439], [0.454, 3.783, 11.467], [6.089, 2.103, 5.923], [2.906, 4.525, 7.838], [3.014, 3.338, 11.911], [0.042, 10.028, 5.91], [5.315, 0.294, 15.192], [6.063, 6.682, 12.366], [6.75, 5.894, 5.181], [2.934, 5.581, 9.072], [3.736, 10.36, 11.857], [1.043, 8.726, 6.117], [5.572, 7.742, 9.707], [2.514, 9.02, 5.557], [9.442, 9.755, 8.243], [0.439, 0.954, 9.534], [4.476, 9.098, 7.461], [3.732, 7.757, 11.511], [7.927, 3.803, 6.495], [1.152, 1.687, 12.895], [8.487, 1.21, 6.692], [0.241, 5.181, 10.707], [9.728, 1.109, 10.593], [0.017, 8.71, 8.867], [8.205, 3.677, 18.011], [3.513, 2.834, 5.901], [1.581, 2.617, 11.617], [6.542, 0.666, 14.242], [0.571, 7.324, 5.456], [4.574, 1.642, 6.274], [4.758, 7.742, 8.295], [4.345, 3.906, 11.167], [0.781, 9.785, 9.86], [5.712, 0.482, 10.092], [6.052, 1.025, 12.719], [0.358, 5.767, 5.895], [1.683, 1.799, 10.195], [0.208, 6.332, 11.842], [5.62, 6.753, 7.357], [9.351, 6.058, 8.421], [1.508, 5.582, 9.797], [9.408, 5.062, 9.729], [4.083, 9.208, 5.88], [4.013, 5.211, 10.246], [0.383, 7.583, 12.832], [9.804, 0.37, 7.114], [9.673, 7.433, 9.27], [4.896, 7.964, 5.156], [0.142, 5.61, 7.516], [4.504, 1.344, 7.879], [6.032, 9.102, 11.847], [4.699, 5.339, 14.438], [0.369, 1.413, 7.819], [4.37, 0.25, 5.456], [5.874, 5.347, 13.361], [9.456, 5.36, 5.16], [3.618, 8.7, 13.916], [3.315, 7.041, 8.461], [3.109, 8.943, 12.439], [5.357, 0.062, 11.612], [8.207, 6.273, 7.307], [3.06, 4.377, 6.215], [7.349, 2.369, 6.903], [1.106, 8.726, 15.686], [9.806, 5.266, 23.788], [6.309, 8.073, 23.844], [8.008, 10.292, 19.669], [1.06, 9.224, 23.413], [9.808, 0.016, 23.789], [8.057, 3.974, 23.417], [2.767, 2.901, 16.315], [1.058, 7.754, 22.022], [1.056, 5.23, 21.83], [2.807, 5.266, 23.784], [1.1, 6.324, 18.158], [7.491, 1.811, 14.908], [2.808, 1.39, 22.314], [4.387, 9.014, 17.896], [8.06, 9.223, 23.417], [6.305, 2.824, 23.844], [6.307, 1.387, 22.319], [1.057, 3.974, 23.412], [8.055, 2.503, 22.03], [8.044, 9.22, 17.895], [2.809, 6.64, 22.314], [4.703, 5.215, 19.773], [4.566, 10.48, 21.831], [6.354, 3.914, 19.826], [2.809, 8.076, 23.839], [4.563, 5.23, 21.832], [4.558, 3.974, 23.414], [2.789, 1.138, 20.111], [8.001, 6.3, 17.994], [1.024, 10.219, 19.655], [8.058, 7.753, 22.028], [6.327, 6.423, 20.138], [9.876, 2.319, 16.315], [8.057, 5.227, 21.834], [0.897, 5.154, 19.753], [8.059, 5.096, 19.618], [9.901, 2.479, 18.493], [4.56, 7.754, 22.026], [9.806, 1.388, 22.317], [0.027, 10.394, 14.754], [9.758, 6.405, 20.154], [1.083, 8.905, 17.825], [5.933, 3.523, 16.69], [8.057, 10.478, 21.834], [4.298, 9.15, 15.746], [6.307, 5.264, 23.791], [9.821, 1.194, 20.117], [2.82, 6.167, 20.134], [4.048, 3.691, 18.677], [1.056, 10.479, 21.83], [6.282, 2.473, 18.45], [9.811, 8.076, 23.84], [2.746, 7.614, 18.331], [4.562, 9.224, 23.415], [1.056, 2.503, 22.023], [2.796, 2.175, 18.226], [4.651, 1.169, 18.171], [6.307, 1.183, 20.172], [6.268, 9.18, 19.81], [6.309, 6.638, 22.318], [4.558, 2.505, 22.025], [9.807, 6.639, 22.316], [6.308, 0.014, 23.793], [2.809, 0.017, 23.783], [2.466, 10.299, 15.762], [2.806, 2.826, 23.838], [6.072, 8.04, 15.81], [4.556, 10.252, 19.663], [2.754, 9.051, 19.84], [9.808, 2.826, 23.842], [1.0, 1.036, 18.065], [8.754, 0.139, 16.161], [7.86, 7.767, 14.493], [7.892, 3.719, 15.807], [9.796, 9.194, 19.845], [8.0, 1.229, 18.14], [4.118, 4.683, 16.359], [1.345, 1.603, 15.213], [9.723, 3.927, 19.946], [7.319, 5.334, 14.19], [1.444, 8.85, 12.327], [0.928, 7.237, 14.283], [6.32, 7.763, 18.074], [10.134, 10.495, 12.443], [9.461, 8.373, 12.828], [4.457, 6.279, 18.035], [7.663, 9.95, 14.248], [9.525, 8.285, 15.958], [9.708, 7.693, 18.216], [2.807, 7.655, 16.289], [1.287, 3.497, 18.691]]}, "structure_after_r2SCAN": {"cell_angstrom": [10.5, 10.5, 29.0], "elements": "Si Si Si O O O O O Si O O O O O O O O O Si O Si O O O Si O O O O O Si O Si O O Si Si O Si Si Si O O O Si O O O Si O O Si O Si Si O O O O O O O O Si O O O Si Si O Si Si Hf O O Hf Hf O Hf O O O O O O Hf O Hf O Hf Hf O O Hf Hf O O O O Hf O O Hf O O O O Hf Hf Hf O Hf O O O O O Hf O O O O O Hf O Hf Hf O Hf O O O Hf O Hf O O O O O Hf O O O Sm Sm Sm O O Sm Sm O O O O Sm Sm O O O O Sm O O", "tags": "10100011001001011011010010101011010110001111011001101101000110010101100012212221222112122222121212221112112111221111212111212122111122222121112111111111111111111111", "positions_angstrom": [[5.183, 7.83, 11.272], [5.356, 6.507, 5.775], [5.456, 1.761, 9.1], [4.18, 5.397, 5.614], [1.628, 4.806, 5.542], [1.114, 8.47, 7.709], [4.79, 2.803, 10.095], [5.479, 4.234, 12.196], [8.049, 5.33, 5.986], [6.78, 2.412, 8.439], [0.435, 3.834, 11.447], [6.089, 2.103, 5.923], [2.906, 4.525, 7.838], [2.975, 3.319, 11.894], [0.042, 10.028, 5.91], [5.188, 0.496, 15.066], [5.934, 6.78, 12.231], [6.75, 5.894, 5.181], [2.902, 5.59, 9.064], [3.496, 10.435, 11.596], [1.043, 8.726, 6.117], [5.548, 7.833, 9.697], [2.514, 9.02, 5.557], [9.442, 9.755, 8.243], [0.432, 0.983, 9.488], [4.476, 9.098, 7.461], [3.563, 7.831, 11.407], [7.927, 3.803, 6.495], [0.996, 1.707, 12.764], [8.487, 1.21, 6.692], [0.201, 5.22, 10.686], [9.65, 1.222, 10.423], [0.017, 8.71, 8.867], [7.858, 3.901, 17.996], [3.513, 2.834, 5.901], [1.531, 2.636, 11.547], [6.31, 0.956, 14.023], [0.571, 7.324, 5.456], [4.574, 1.642, 6.274], [4.758, 7.742, 8.295], [4.3, 3.893, 11.145], [0.768, 9.83, 9.822], [5.682, 0.451, 10.018], [5.68, 1.248, 12.549], [0.358, 5.767, 5.895], [1.662, 1.86, 10.12], [0.096, 6.367, 11.813], [5.62, 6.753, 7.357], [9.351, 6.058, 8.421], [1.473, 5.632, 9.785], [9.376, 5.054, 9.708], [4.083, 9.208, 5.88], [3.969, 5.201, 10.233], [0.183, 7.693, 12.713], [9.804, 0.37, 7.114], [9.676, 7.432, 9.266], [4.896, 7.964, 5.156], [0.142, 5.61, 7.516], [4.504, 1.344, 7.879], [5.786, 9.216, 11.893], [4.449, 5.572, 14.197], [0.369, 1.413, 7.819], [4.37, 0.25, 5.456], [5.7, 5.478, 13.23], [9.456, 5.36, 5.16], [3.401, 8.934, 13.756], [3.315, 7.041, 8.461], [2.883, 9.049, 12.266], [5.118, 0.153, 11.5], [8.207, 6.273, 7.307], [3.06, 4.377, 6.215], [7.349, 2.369, 6.903], [0.82, 8.966, 15.549], [9.459, 5.576, 23.653], [5.962, 8.383, 23.709], [7.665, 10.597, 19.542], [0.712, 9.534, 23.278], [9.461, 0.326, 23.654], [7.71, 4.283, 23.282], [2.493, 3.167, 16.227], [0.711, 8.064, 21.887], [0.709, 5.54, 21.695], [2.459, 5.576, 23.649], [0.82, 6.576, 18.0], [7.211, 2.136, 14.668], [2.461, 1.7, 22.179], [4.038, 9.324, 17.749], [7.713, 9.533, 23.282], [5.958, 3.133, 23.71], [5.96, 1.697, 22.184], [0.71, 4.284, 23.277], [7.708, 2.812, 21.896], [7.721, 9.509, 17.783], [2.461, 6.95, 22.179], [4.368, 5.508, 19.662], [4.219, 10.789, 21.696], [6.005, 4.215, 19.731], [2.462, 8.386, 23.704], [4.216, 5.54, 21.697], [4.211, 4.284, 23.279], [2.447, 1.435, 19.989], [7.676, 6.463, 17.819], [0.702, 10.512, 19.53], [7.711, 8.063, 21.893], [5.998, 6.715, 20.009], [9.552, 2.61, 16.223], [7.71, 5.537, 21.699], [0.579, 5.451, 19.626], [7.728, 5.353, 19.516], [9.589, 2.77, 18.4], [4.213, 8.064, 21.891], [9.458, 1.698, 22.182], [-0.245, 10.597, 14.668], [9.43, 6.685, 20.027], [0.798, 9.195, 17.65], [5.613, 3.814, 16.591], [7.71, 10.788, 21.699], [4.014, 9.427, 15.59], [5.96, 5.574, 23.656], [9.478, 1.493, 19.99], [2.48, 6.487, 20.011], [3.72, 3.966, 18.603], [0.709, 10.789, 21.695], [5.931, 2.778, 18.346], [9.464, 8.386, 23.705], [2.432, 7.907, 18.195], [4.214, 9.534, 23.28], [0.708, 2.813, 21.888], [2.474, 2.472, 18.122], [4.31, 1.454, 18.037], [5.952, 1.489, 20.049], [5.925, 9.496, 19.696], [5.962, 6.948, 22.183], [4.211, 2.814, 21.89], [9.46, 6.949, 22.181], [5.961, 0.324, 23.658], [2.462, 0.326, 23.648], [2.212, 10.529, 15.596], [2.459, 3.136, 23.703], [5.766, 8.303, 15.629], [4.216, 10.552, 19.529], [2.419, 9.344, 19.715], [9.461, 3.136, 23.706], [0.68, 1.316, 17.931], [8.413, 0.404, 16.04], [7.543, 7.975, 14.24], [7.66, 4.034, 15.73], [9.473, 9.506, 19.714], [7.627, 1.506, 18.017], [3.758, 5.028, 16.185], [1.07, 1.886, 15.077], [9.417, 4.22, 19.845], [7.107, 5.562, 14.079], [1.241, 8.907, 12.203], [0.622, 7.415, 14.216], [5.994, 8.019, 17.939], [9.67, 10.673, 12.393], [9.247, 8.446, 12.6], [4.107, 6.568, 17.935], [7.507, 10.302, 13.88], [9.2, 8.528, 15.778], [9.39, 7.943, 18.057], [2.544, 7.895, 16.139], [0.958, 3.787, 18.577]]}, "notes_on_the_results": {"known_limit": "Where our DFT code holds a lanthanide's 4f shell in the core, it uses pslibrary's PAW files with an added f projector. That projector was set by agreement with VASP, so a repeat in VASP isn't wholly independent. "}, "run_times": ["melt and quench of 2 cells with the learned potential PET-MAD, 64 runs (164 atoms): 2,172 to 5,386 s each on 4 vCPUs (AMD EPYC, Intel Xeon).", "r²SCAN relaxation in our DFT code, 128 runs (164 atoms): 154 to 1,190 s each on 16 vCPUs (AMD EPYC, Intel Xeon).", "HSE06 single point in our DFT code, 4 runs (164 atoms): 457 to 624 s each on 16 vCPUs (AMD EPYC)."]}